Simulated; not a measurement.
{"formula": "ScAg2Zn", "space_group": "F-43m", "property": "Bader charges", "method": {"name": "r²SCAN, with Bader's analysis of the density", "program": "our DFT code", "known_error": "In our tests on over 100 crystals, our DFT code's and VASP's mean charges of an element differed by 0.01 e in the median, and by about 0.3 e at most, in perchlorates, where our DFT code's match a calculation with all the electrons."}, "notes": ["Sites are numbered by element in the order of the structure's list, and are given only where an element's atoms differ by 0.05 e or more.", "A Bader charge is not an oxidation state: in a salt it's usually smaller, and in an alloy it also counts how the atoms share the space.", "Our own script averages the atoms' charges, and gives any maximum of the density on a bond between two like atoms of a non-metal or metalloid to those atoms.", "Electrons between the atoms, as in an electride, count as an atom's unless the density has a maximum there."], "values": {"mean_charges_e": {"Sc": 1.55, "Ag": -0.61, "Zn": -0.34}, "charges_of_unlike_sites_e": {"Ag1": -0.52, "Ag2": -0.69}, "mean_basin_volumes_Å3": {"Sc": 11.4, "Ag": 20.4, "Zn": 17.5}}, "structure": {"cell": {"a": 6.533}, "sites": [["Sc", "4a", 0, 0, 0], ["Ag", "4b", 0.5, 0.5, 0.5], ["Ag", "4c", 0.25, 0.25, 0.25], ["Zn", "4d", 0.75, 0.75, 0.75]], "relaxed_in": "r²SCAN", "starting_structure": "a calculated one from the Open Quantum Materials Database"}, "ground_state": {"method": "r²SCAN", "program": "our DFT code", "energy_above_hull_meV_per_atom": 85, "magnetic_order": "none"}, "notes_on_the_results": {"notes": ["The remaining notes are on the crystal's structure and ground state.", "Another structure of this formula, one built by analogy with a form of ScMgAg₂, in space group Fm-3m, lies 21 meV per atom below the crystal."]}, "run_times": {"this_property": ["Our DFT code, r²SCAN single point with Bader charges (4 atoms, 15×15×15 k-mesh): 15 s on 4 vCPUs (AMD EPYC)."]}}